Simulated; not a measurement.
{"formula": "Li2TeO3", "space_group": "C2/c", "property": "Seebeck coefficient against doping and temperature", "of": {"carriers": "holes"}, "method": {"name": "Boltzmann equation at a constant relaxation time, on HSE06's bands with spin–orbit coupling, as our own script fitted them to its levels and r²SCAN's", "program": "The DFT code and BoltzTraP2 26.3.1", "known_error": "In our only tests with gaps over 1 eV in r²SCAN, on three oxides and TiCoSb, whose gaps reach 2.2 eV, it fell short of all 14 measured coefficients, typically by a third. Our checks add no k-points between the lines that a note describes, so a value can occasionally be off by several times what they show, above all where many bands cross near an edge, as in a supercell."}, "notes": ["Each mass is that of one parabolic band with as many holes and the same conductivity or Seebeck coefficient.", "The values without an axis are for grains of all orientations side by side. In so low a symmetry the axes are the conductivity's principal ones, which are found anew at each doping and temperature.", "While one sign of carrier conducts, the coefficient depends on how the relaxation time changes with energy, and not on its length. The second set of values has scattering in proportion to the density of states, which in doped crystals missed measurements by more, nearly always falling short, and sometimes had the wrong sign.", "Doping only moves the Fermi level in the static crystal's bands, which is crude at 10²¹ per cm³. Phonon drag and polarons are left out, and whether the crystal can be so doped or so heated isn't calculated.", "The remaining notes are on the crystal's structure and ground state.", "The gap in r²SCAN+rVV10 is typically 20 to 30% too narrow, by our tests."], "caution": "Some of these results are doubtful; see the notes after them.", "values": {"net_doping_per_cm3": [1e+18, 1e+19, 1e+20, 1e+21], "seebeck_coefficient_microvolt_per_K": {"300 K": [722, 524, 326, 132], "600 K": [774, 576, 377, 177], "900 K": [798, 600, 401, 200]}, "seebeck_coefficient_with_scattering_by_density_of_states_microvolt_per_K": {"300 K": [702, 504, 307, 118], "600 K": [760, 562, 364, 165], "900 K": [790, 592, 393, 194]}, "seebeck_coefficient_by_axis_microvolt_per_K": {"best conducting": {"300 K": [738, 540, 341, 143], "600 K": [783, 585, 386, 184], "900 K": [801, 603, 404, 202]}, "second": {"300 K": [null, null, null, null], "600 K": [null, null, null, null], "900 K": [793, 594, 396, 198]}, "third": {"300 K": [null, null, null, null], "600 K": [null, null, null, null], "900 K": [null, null, null, 202]}}, "conductivity_over_relaxation_time_1e18_per_ohm_m_s": {"300 K": [0.0063, 0.063, 0.63, 6.0], "600 K": [0.0053, 0.053, 0.53, 5.0], "900 K": [0.0044, 0.044, 0.44, 4.1]}, "conductivity_over_relaxation_time_by_axis_1e18_per_ohm_m_s": {"best conducting": {"300 K": [0.008, 0.08, 0.8, 8.2], "600 K": [0.0075, 0.075, 0.75, 7.2], "900 K": [0.0064, 0.064, 0.64, 6.0]}, "second": {"300 K": [null, null, null, null], "600 K": [null, null, null, null], "900 K": [0.0043, 0.043, 0.42, 3.9]}, "third": {"300 K": [null, null, null, null], "600 K": [null, null, null, null], "900 K": [null, null, null, 2.4]}}, "fermi_level_below_the_valence_band_top_eV": {"300 K": [-0.16, -0.1, -0.04, 0.04], "600 K": [-0.37, -0.25, -0.13, 0.01], "900 K": [-0.59, -0.41, -0.23, -0.04]}, "conductivity_mass_in_electron_masses": {"300 K": [4.5, 4.5, 4.5, 4.7], "600 K": [5.3, 5.3, 5.3, 5.7], "900 K": [6.4, 6.4, 6.4, 6.8]}, "seebeck_mass_in_electron_masses": {"300 K": [5.9, 5.9, 5.8, 5.1], "600 K": [4.4, 4.4, 4.3, 3.9], "900 K": [3.5, 3.5, 3.5, 3.2]}, "highest_power_factor_over_relaxation_time_1e10_W_per_m_K2_s": {"300 K": 11, "600 K": 16, "900 K": 17}, "doping_at_that_power_factor_per_cm3": {"300 K": 6e+20, "600 K": 9e+20, "900 K": 1e+21}, "seebeck_coefficient_at_that_power_factor_microvolt_per_K": {"300 K": 173, "600 K": 187, "900 K": 200}, "gap_of_these_bands_eV": 4.74}, "structure": {"cell": {"a": 4.993, "b": 9.501, "c": 13.363, "beta": 95.75}, "sites": [["Li", "8f", 0.2081, 0.2536, 0.3196], ["Li", "8f", 0.2087, 0.0616, 0.8168], ["Te", "8f", 0.2428, 0.4032, 0.9137], ["O", "8f", 0.1321, 0.4054, 0.6076], ["O", "8f", 0.1789, 0.053, 0.6687], ["O", "8f", 0.1824, 0.2449, 0.1712]], "relaxed_in": "r²SCAN+rVV10", "starting_structure": "a calculated one from the Materials Project"}, "ground_state": {"method": "r²SCAN+rVV10", "program": "dft", "energy_above_hull_meV_per_atom": 0, "magnetic_order": "none"}, "notes_on_the_results": {"notes": ["The bands are r²SCAN's, corrected by a fit to HSE06's own levels at 36 k-points. Near the edges the fit misses a point that is left out of it by about 8 meV, on average.", "The bands have a gap of 4.74 eV, against a gap of 3.91 eV in r²SCAN with spin–orbit coupling.", "The sums count the calculated bands' states within 1.2 eV of the band edges, with BoltzTraP2's limit on the Fermi function's argument (fd._FD_XMAX) set to 60. For the second set, our script finds the mean squared velocity at each energy in bins of 0.005 meV, on up to eight randomly shifted k-meshes.", "BoltzTraP2 interpolated the bands from 1,654 k-points that symmetry leaves distinct, and misses further points near the edges by about 1 meV. The crystal's lattice planes lie up to 13.3 Å apart, so each k-point near a band edge was put on a line of 16 across the zone, at right angles to those planes. As a check, the sums were repeated with lines of half as many, and with a Fourier series that is smoother from one line to the next, each time with other random shifts. That changes the given tables of Seebeck coefficients and conductivities by 5% or less, with a coefficient's size taken as at least 86 μV/K and at most 500. Any that it changes by over 5%, or doesn't give, is null, as is an axis's coefficient wherever its conductivity is. So is any mass or power factor that rests on one, or itself changes by over 10%, or whose best doping isn't settled.", "The highest power factor is sought among the dopings of 10¹⁷ to 10²¹ per cm³ that give the coefficient the carriers' own sign, and leave the Fermi level within 0.5 eV of the gap. At 900 K it is still rising at one of those limits."]}, "run_times": {"this_property": ["r²SCAN single point (24 atoms, 30 k-points): 11 s on 4 vCPUs (AMD EPYC).", "r²SCAN single point (24 atoms, 147 k-points): 10 s on 16 vCPUs (AMD EPYC).", "r²SCAN single point with band energies, 2 runs (24 atoms, 30 k-points): 7 s (bands at 50 k-points) and 13 s (bands at 80 k-points) on 16 vCPUs (AMD EPYC).", "r²SCAN single point with band energies (24 atoms, 30 k-points, bands at 15 k-points): 12 s on 4 vCPUs (AMD EPYC).", "r²SCAN+SOC single point with band energies, 5 runs (24 atoms, 30 k-points): from 21 s (bands at 6 k-points) to 73 s (bands at 74 k-points) on 16 vCPUs (Intel Xeon), summing to 3.7 min.", "Gaussian-process model of a hybrid's correction to the bands, 3 runs: 1 s each on 4 vCPUs (AMD EPYC), summing to 3 s.", "HSE06+SOC single point with band energies, 2 runs (24 atoms, 12 k-points, light settings): 5.4 min (bands at 18 k-points) and 5.4 min (bands at 12 k-points) on 16 vCPUs (Intel Xeon).", "r²SCAN+SOC single point with band energies, 16 runs (24 atoms, 30 k-points): from 54 s (bands at 94 k-points) to 3.6 min (bands at 93 k-points) on 16 vCPUs (Intel Xeon), summing to 26 min.", "BoltzTraP2, band interpolation and Boltzmann transport, 3 runs (24 atoms, 16 bands): from 24 s (830 irreducible k-points) to 56 s (1,654 irreducible k-points) on 4 vCPUs (Intel Xeon), summing to 2.1 min.", "Together these used 11 vCPU-hours."]}}